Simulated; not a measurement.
{"formula": "CaBi2F11", "space_group": "Ibam", "property": "plasma frequency and Fermi velocity", "method": {"name": "r²SCAN", "program": "The DFT code and BoltzTraP2 26.3.1", "known_error": "In our tests on 28 metals, its plasma frequencies missed the measured ones by 13% in the median and were mostly too high, most of all in the magnets Fe and FeSn, at 1.7 and 2.6 times the measured."}, "notes": ["BoltzTraP2 interpolated the bands from 12996 irreducible k-points. The sums over the Fermi surface are at 300 K, without spin–orbit coupling. The plasma frequency is Drude's, unscreened. All electrons are taken to have one mean free path λ, which isn't calculated. Correlations that make electrons heavier are left out."], "caution": "The crystal's structure or ground state is in some doubt; see the notes after the results.", "structure": {"cell": {"a": 8.078, "b": 10.159, "c": 10.775}, "sites": [["Ca", "4a", 0, 0, 0.25], ["Bi", "8j", 0.1435, 0.3186, 0], ["F", "4d", 0.5, 0, 0], ["F", "8j", 0.1281, 0.7159, 0], ["F", "16k", 0.1025, 0.184, 0.1403], ["F", "16k", 0.2327, 0.0722, 0.3672]], "relaxed_in": "r²SCAN", "starting_structure": "a calculated one from the Alexandria database"}, "values": {"plasma_frequency_eV": 1.57, "rms_fermi_velocity_1e5_m_per_s": 2.6, "resistivity_times_mean_free_path_1e-16_ohm_m2": 55.8, "lowest_plasma_frequency_eV": 0.54, "highest_plasma_frequency_eV": 1.97, "resistivity_times_mean_free_path_along_best_axis_1e-16_ohm_m2": 36.6, "resistivity_times_mean_free_path_along_worst_axis_1e-16_ohm_m2": 423}, "ground_state": {"method": "r²SCAN", "program": "dft", "energy_above_hull_meV_per_atom": 60, "magnetic_order": "none"}, "notes_on_the_results": {"notes": ["The plasma frequency is 1.97 eV along b, 1.81 along a and 0.54 along c, with a root mean square of 1.57. On their own k-mesh, these sums have 0.22 states per eV and atom at the Fermi level.", "The resistivity times λ is 36.6 × 10⁻¹⁶ Ω m² along b, 41.5 along a and 423 along c, with a harmonic mean of 55.8.", "The remaining notes are on the crystal's structure and ground state.", "The ground state's Fermi level lies about 0.9 eV above a gap of about 1.3 eV, with 2 electrons between them for every 28 atoms.", "By the formula's charges, its Bi has a partly filled s shell, so in the real crystal those ions may split into two valences and open a gap. In our tests BaBiO₃, SrBiO₃ and BiO₂ were metals with one Bi site, but had gaps in lower forms with two."]}, "run_times": {"this_property": ["r²SCAN single point with band energies, 35 runs (28 atoms, 96 k-points): from 17 s (bands at 38 k-points) to 92 s (bands at 764 k-points) on 16 vCPUs (AMD EPYC), summing to 37 min.", "BoltzTraP2, band interpolation and Boltzmann transport, 5 runs (28 atoms, 2 bands): from 2 s (38 irreducible k-points) to 12 s (1,408 irreducible k-points) on 4 vCPUs (AMD EPYC), summing to 24 s.", "BoltzTraP2, band interpolation and Boltzmann transport, 2 runs (28 atoms, 2 bands): 55 s (4,331 irreducible k-points) and 14 min (12,996 irreducible k-points) on 32 vCPUs (AMD EPYC).", "Together these used 18 vCPU-hours."]}}